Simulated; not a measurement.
{"formula": "MnIn4SnS8", "space_group": "R3m", "property": "magnetic ground state among collinear orders", "method": {"name": "r²SCAN", "program": "dft", "known_error": "On metals of V to Ni other than oxides and halides in our tests, it told rightly whether a magnet has a net moment or is an antiferromagnet in 82 of 96, made strong magnets' net moments 14% too large on average, and gave moments to 13 of 22 that have no magnetic order. Its competing phases and elements may have used any of our builds. Put on one zero, their energies agreed within 0.13 meV per atom in nine of ten, but about one magnetic run in fifty ended in another state."}, "notes": ["The moments are spins alone, and a site's is that within a sphere whose radius is about 0.4 of its atom's shortest bond.", "The values with spin–orbit coupling rest on a further run, with no atom moved and the spins started along c. All the others leave it out.", "The polarisation is averaged over about 0.1 eV.", "Moments that are too large can reverse the polarisation's sign, as they do in iron.", "In our tests r²SCAN made most magnetic metals' net moments too large, a few by over half. A weak moment can be several times too large, and even a large one may not be real.", "Without a U, r²SCAN can turn an insulating sulfide or selenide with moments into a metal, as r²SCAN did GaV₄S₈ in our tests, though most such metals had no gap in HSE06 either."], "caution": "Some of these results are doubtful; see the notes after them.", "structure": {"cell": {"a": 7.693, "c": 18.889}, "sites": [["Mn", "3a", 0, 0, 0], ["In", "3a", 0, 0, 0.3669], ["In", "9b", 0.1572, 0.8428, 0.8292], ["Sn", "3a", 0, 0, 0.5362], ["S", "3a", 0, 0, 0.2329], ["S", "3a", 0, 0, 0.7519], ["S", "9b", 0.1537, 0.8463, 0.0807], ["S", "9b", 0.1816, 0.8184, 0.5836]], "relaxed_in": "r²SCAN", "starting_structure": "a calculated one from the Alexandria database"}, "values": {"magnetic_order": "ferromagnetic", "kind_of_order_is_decided_in_this_method": false, "net_moment_μB_per_formula_unit": 4.89, "magnetisation_T": 0.18, "site_moments_μB": {"Mn": 4.28}, "spin_polarisation_at_fermi_level_percent": 64, "with_spin_orbit": {"sizes_of_spin_moments_μB": {"Mn": 4.27}, "net_spin_moment_μB_per_formula_unit": 4.78}, "without_it_on_the_same_k_points": {"sizes_of_spin_moments_μB": {"Mn": 4.27}, "net_spin_moment_μB_per_formula_unit": 4.79}, "list_of_orders": [{"order": "parallel spins", "energy_meV_per_magnetic_atom": 0}, {"order": "spins opposed in half of the Mn–Mn pairs at 7.70 Å", "energy_meV_per_magnetic_atom": 5.4}, {"order": "spins opposed in 2/3 of the Mn–Mn pairs at 7.70 Å", "energy_meV_per_magnetic_atom": 12.7}]}, "ground_state": {"method": "r²SCAN", "program": "dft", "energy_above_hull_meV_per_atom": 64}, "notes_on_the_results": {"notes": ["By their coarse meshes of k-points, the list's energies can be several meV off.", "The crystal's relaxation moved far from the starting structure.", "The magnetic order is undecided, since the lowest states are too close to rank with confidence. One of them has opposed spins and no net moment, and the values are for another.", "This is the lowest state found from 13 collinear starts. The list's distances and energies, per Mn, are from rougher runs with fewer k-points, on one structure close to the final one. With the two compared states relaxed and with the full k-points, the best other state lies 6.0 meV per Mn higher. With the full k-points, and relaxed, the order of another kind that might have come closest (at +5.4 in the rougher runs) lies 6.0 meV per Mn above this state."]}}